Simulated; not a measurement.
{"property": "adsorption energy", "adsorbate": "MeOH", "adsorbate_name": "methanol", "adsorbate_formula": "CH4O", "surface": "Pt(111), with a quarter layer of O in fcc hollows (2×2)", "series": ["Adsorption of water and the alcohols, ROH, on Pt(111), with a quarter layer of O in fcc hollows (2×2), changing the group R", "Adsorption of MeOH on metals with adsorbed O, changing the metal, with its usual cover of O"], "definition": "The energy of the slab with one adsorbate, less those of the relaxed clean slab and the free adsorbate, so that a negative one means binding. It has no zero-point, thermal or spin–orbit term.", "method": "Plane-wave PAW DFT, with a dipole correction and Gaussian smearing of 0.2 eV, extrapolated to none. r²SCAN+rVV10 relaxed the slabs at a cutoff of 570 eV with a shifted 2×2 mesh, and their energies are single points with a Γ-centred 3×3 mesh. rev-vdW-DF2, vdW-DF2 and RPBE each relaxed the lowest structure and its references again, with no search of its own (so a looser form may be lower in it) and with the slab scaled to its own lattice, at 510 eV (570 for vdW-DF2). The free adsorbate is in a box, at Γ with 0.01 eV of smearing. The DFT code's cutoffs are the middle of a smooth edge, and its single points have its search for lower electronic states. The slab's runs have no spin.", "slab": "The slab was cut from the bulk crystal, with 4 atomic layers. The lowest 2 are held at the bulk's places. Its cell has 64 Pt and 4 O, and one adsorbate on one side, which is 0.94 per nm².", "search": "The learned potential PET-MAD with D3 and another learned potential proposed poses from 208 starts and 48 further moves. DFT took a few steps in 10 trials, and went on to relax 5. The search was for the whole molecule, and didn't look for its reactions, whose products may lie much lower. Starts were put in contact, so a barrier may lie between the gas and a structure here.", "known_errors": "This sort of face wasn't checked against measurements. On others r²SCAN+rVV10 mostly bound small adsorbates too strongly, with mean errors of 23% for atoms, radicals and CO on bare metals, 31% for other molecules there and 41% on bare conducting compounds. Against the RPA on its own structures, on Cu, Ru, Mo and TiN, r²SCAN+rVV10 bound molecules more strongly by 0.42 eV on average (44%, in 38 cases), and atoms and radicals by 0.45 eV (12%, in 17). rev-vdW-DF2 did so by 21% and 13%. In 70 random cases, two searches that were at least as thorough as this one differed by over 0.05 eV in five (by up to 1.2 eV, or about 50%), and in a sixth only one of them found a minimum with the molecule whole. So a lower structure is missed in a few per cent or more. In 25 cases, 1.3 to 2 times the area moved the energy by 0.02 eV on average (1%), and 0.19 at most. On ten metallic faces two more held layers moved CO's and O's energies by 0.06 eV on average (2%), and by 0.13 at most.", "adsorption_energy_eV": {"r²SCAN+rVV10": -0.78, "rev-vdW-DF2": -0.63, "vdW-DF2": -0.52, "RPBE": -0.08}, "agreement": "The 4 functionals agree on the sign. They span 0.70 eV, or 90% of r²SCAN+rVV10's value.", "in_r²SCAN+rVV10": {"geometry": {"about": "A bond here is a distance within 0.4 Å of the sum of two covalent radii, or 0.3 Å with H.", "binding": "Its O is bonded to 1 Pt of the surface. It donates 1 hydrogen bond.", "bonds_to_the_surface": {"adsorbate O (which had bonds to 1 C and 1 H) to surface Pt": {"ang": [2.28], "bond_index_ICOBI": [0.18]}}, "hydrogen_bonds_ang": [{"adsorbate O–H···O": 2.22}], "height_of_its_lowest_O_over_the_outermost_O_ang": 1.04, "its_most_changed_bonds_free_and_adsorbed_ang": {"C–O": [[1.42, 1.442]], "O–H": [[0.96, 0.97]], "C–H": [[1.095, 1.091], [1.095, 1.091], [1.088, 1.087]]}, "angles_free_and_adsorbed_deg": {"at its bonded O": [[108.1], [109.2]]}, "largest_move_in_the_slab_but_for_H_ang": {"Pt": 0.07}, "shortest_distance_to_its_periodic_images_ang": 8.46}, "parts_of_the_energy_eV": {"straining_the_slab": 0.06, "straining_the_adsorbate": 0.02, "joining_the_two_in_those_shapes": -0.86}, "rVV10's_term_within_the_whole_eV": -0.27, "bader_charges_e": {"net_on_the_adsorbate's_atoms": 0.12, "at_its_closest_bonds_before_and_after": {"adsorbate O (which had bonds to 1 C and 1 H)": [-1.11, -1.09], "surface Pt": [-0.06, 0.09]}}, "dipole_of_the_free_adsorbate_debye": 1.6, "work_function_clean_and_covered_eV": [5.89, 5.09], "d_band_centre_of_the_clean_site_from_the_fermi_level_eV": {"Pt": -2.42}, "vibrations": {"about": "Harmonic and unscaled. The slab is fixed. Modes against the surface are rough, and those under 100 cm⁻¹ aren't listed.", "free_per_cm": [3829, 3113, 3035, 2982, 1507, 1494, 1472, 1373, 1172, 1082, 1041, 301], "adsorbed_per_cm": [3666, 3146, 3108, 3024, 1487, 1478, 1456, 1358, 1166, 1094, 990, 594, 250, 197, 166, 108, 100], "change_of_zero_point_energy_on_adsorption_eV": 0.06}, "other_relaxed_structures": [{"binding": "1 of its H is bonded to 1 Pt of the surface. It donates 1 hydrogen bond.", "closest_bonds": ["adsorbate H (which had bonds to 1 C) to surface Pt, 1.95 Å"], "energy_from_the_same_zero_eV": -0.52}], "structure": {"about": "In Å, from the slab's nearest atom, with z along the outward normal.", "cell_ang": [[11.102, 0.0, 0.0], [-5.551, 9.615, 0.0], [0.0, 0.0, 25.0]], "adsorbate": ["C 3.40 -1.11 1.96", "O 2.40 -1.59 1.04", "H 3.63 -0.06 1.77", "H 3.04 -1.25 2.98", "H 4.29 -1.71 1.79", "H 1.59 -1.05 1.13"], "nearest_atoms_of_the_slab": ["O 0.00 0.00 0.00", "Pt 2.75 -1.58 -1.21", "O 5.53 0.03 -0.01", "Pt -0.05 -1.64 -1.19", "Pt 1.41 0.87 -1.17", "Pt 4.09 0.87 -1.17", "Pt 5.53 -1.64 -1.14", "O 2.74 -4.78 -0.01", "Pt 1.30 -3.97 -1.18", "Pt 4.19 -3.96 -1.14"]}}, "as_the_other_functionals_relaxed_it": {"rev-vdW-DF2": {"lattice_longer_by_percent": 0.7, "bond_from_its_O_to_Pt_ang": 2.32}, "vdW-DF2": {"lattice_longer_by_percent": 4.9, "binding": "Its O is near enough to the surface's Pt for a long or partial bond.", "distance_from_its_O_to_Pt_ang": 2.51}, "RPBE": {"lattice_longer_by_percent": 1.7, "binding": "No atom of it is within bonding distance of the surface, and it has no ordinary hydrogen bond.", "distance_from_its_O_to_Pt_ang": 2.78}}, "orbital_levels_from_the_vacuum_eV": {"about": "An empty level within 1.2 eV of the vacuum is left out.", "r²SCAN+rVV10": {"free_adsorbate": {"highest_filled": -6.6}}}, "runs_below": "They are those on the slab with its adsorbate, and any that ran out of memory. The references' had like inputs, and are left out with their warnings. The first steps were stopped after six on purpose, which the DFT code can call a failure.", "run_times": ["relaxations with a learned potential, and not DFT (74 atoms): 17 s on one shared H100.", "search for poses with the learned potential PET-MAD-S 1.6.0 and D3 (74 atoms): 1,167 s on 16 vCPUs (AMD EPYC).", "r²SCAN+rVV10 first steps from several poses in the DFT code, 3 runs (74 atoms): 536 to 1,683 s each on 8 vCPUs (AMD EPYC, Intel Xeon).", "r²SCAN+rVV10 relaxation, 4 runs (74 atoms): 79 to 306 s each on 8 vCPUs (AMD EPYC).", "r²SCAN+rVV10 forces at displaced structures, for vibrations, in the DFT code (74 atoms): 3,861 s on 8 vCPUs (Intel Xeon).", "r²SCAN+rVV10 single point, 3 runs (74 atoms): 342 to 928 s each on 8 vCPUs (AMD EPYC, Intel Xeon).", "rev-vdW-DF2 relaxation (74 atoms): 147 s on 8 vCPUs (AMD EPYC).", "rev-vdW-DF2 single point (74 atoms): 99 s on 8 vCPUs (AMD EPYC).", "vdW-DF2 relaxation (74 atoms): 974 s on 8 vCPUs (Intel Xeon).", "vdW-DF2 single point (74 atoms): 127 s on 8 vCPUs (AMD EPYC).", "RPBE relaxation (74 atoms): 508 s on 8 vCPUs (AMD EPYC).", "RPBE single point (74 atoms): 282 s on 8 vCPUs (Intel Xeon)."]}